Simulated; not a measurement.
{"formula": "SrNdCuSe2S", "space_group": "Cmcm", "property": "refractive index and optical absorption", "method": {"name": "r²SCAN by independent particles, moved to HSE06's gap, without excitons, local fields, phonons or spin–orbit coupling", "program": "our DFT code", "known_error": "We have no test with 4f electrons held in the core, and in our tests on 54 other crystals with direct gaps over 1.2 eV, it missed the refractive index measured below the gap by 3% on average."}, "notes": ["The 4f electrons of Nd are held in the core, so every transition from or to them is missing, and the real crystal can absorb light below these onsets.", "The onsets share the error of HSE06's gap. In our tests on 80 compounds of Cu or Ag, HSE06 missed the measured gap by 0.35 eV on average, and was usually too narrow.", "Coordinates of k are in the reciprocal axes of the conventional cell.", "The remaining notes are on the crystal's structure and ground state.", "Nd is calculated as trivalent, with its 4f electrons held in the core, so their moment and levels are left out. Its PAW file is pslibrary's, regenerated with an added f projector that was set by agreement with VASP.", "r²SCAN puts Cu's and Ag's filled d levels too high, so such a compound's gap is typically 0.6 to 1.1 eV too narrow, and can close."], "values": {"refractive_index_at_long_wavelengths": 2.55, "electronic_permittivity": 6.51, "refractive_index_at_589_nm": 2.77, "refractive_index_at_589_nm_by_polarisation": {"along a": 2.81, "along b": 2.73, "along c": 2.77}, "birefringence_at_long_wavelengths": 0.075, "birefringence_at_589_nm": 0.078, "abbe_number": null, "onset_of_direct_absorption_at_1_per_μm_eV": 2.47, "onset_above_band_gap_eV": 0.69, "onset_of_direct_absorption_at_10_per_μm_eV": 3.4, "direct_absorption_at_589_nm_per_μm": 0, "efficiency_of_an_ideal_solar_cell_0.5_μm_thick_by_direct_absorption_percent": 9.9}, "structure": {"cell": {"a": 4.106, "b": 13.432, "c": 10.663}, "sites": [["Sr", "4c", 0, 0.2615, 0.25], ["Nd", "4a", 0, 0, 0], ["Cu", "4c", 0, 0.5259, 0.25], ["Se", "8f", 0, 0.3555, 0.5737], ["S", "4c", 0, 0.9277, 0.25]], "relaxed_in": "r²SCAN", "starting_structure": "a calculated one from the Open Quantum Materials Database"}, "ground_state": {"method": "r²SCAN", "program": "our DFT code", "energy_above_hull_meV_per_atom": 2, "magnetic_order_without_4f_moments": "none"}, "notes_on_the_results": {"notes": ["Every transition is moved up by 0.62 eV, which makes the least direct gap 2.18 eV, as in HSE06. The band gap in HSE06 is 1.79 eV, and without phonons nothing is absorbed between the two.", "The transition across r²SCAN's least direct gap, at the zone-boundary point k = (0, 1, 0), is forbidden or nearly so: its Kane energy 2|p|²/m is under 0.01 eV. The first transition at that point whose mean Kane energy is 1 eV or more lies 1.31 eV higher.", "Some polarisation reaches 1 per μm at 2.44 eV, and at 2.67 eV all of them do, a spread of 0.23 eV. By axis, it is first reached at 2.56 eV along a, 2.44 eV along b and 2.67 eV along c.", "Up to 9 eV, the mean ε₂, smoothed by 0.1 eV, has peaks of 11 at 4.2 eV, 8.5 at 6.5 eV and 8.5 at 7.5 eV.", "The mean index rises by 0.2420 from 656 to 486 nm, for an Abbe number of 7.3, which doesn't count, since the crystal absorbs at or near those wavelengths.", "Sunlight (AM1.5G) offers 19.9 mA/cm² above the band gap of 1.79 eV, of which a film 500 nm thick on a mirror, with no reflection at its front, absorbs 7.4 by direct transitions. With only the radiative loss of a perfect absorber with that gap, a film's efficiency would be 9.9%. With so indirect a gap a real film also absorbs with a phonon's help, as silicon does, and could be far more efficient."]}, "run_times": {"this_property": ["Our DFT code, HSE06 single point with band energies (12 atoms, 81 k-points, bands at 5 k-points): 4.9 min on 16 vCPUs (Intel Xeon).", "Our DFT code, r²SCAN single point with independent-particle optics (12 atoms, 81 k-points, 153 bands, k·p interpolation between the k-points): 3.1 min on 4 vCPUs (Intel Xeon).", "Our DFT code, r²SCAN single point with independent-particle optics (12 atoms, 81 k-points, 1 k-point for the optics, 42 empty bands): 33 s on 4 vCPUs (Intel Xeon).", "Together these used 93 vCPU-minutes."]}}